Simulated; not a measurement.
{"formula": "TiVO4", "space_group": "Cmmm", "property": "band gap and magnetic moments under pressure", "method": {"name": "r²SCAN+U (U = 1.4 eV on Ti and 1 eV on V), from cells of slightly less and more volume with the shape and atoms relaxed, at 0 K", "program": "dft", "known_error": "In our tests of r²SCAN on nine mostly stiff crystals without moments, the gap's dE/d ln V was on average 1.0 eV from the measured one and its dE/dP 7 meV per GPa, though a soft crystal's error per GPa can be many times that, and those tests say nothing of a magnet's slopes."}, "notes": ["The remaining notes are on the crystal's structure and ground state.", "r²SCAN+U can choose the wrong magnetic order, or give one to a crystal that really has none.", "A U can give moments to a compound with one d electron that really has none, as it does the metal SrVO₃, and VO₂, whose ions really pair."], "caution": "Some of these results are doubtful; see the notes after them.", "values": {"gap_slope_with_pressure_meV_per_GPa": -1.3, "gap_slope_with_log_volume_eV": 0.32, "least_direct_gap_slope_with_log_volume_eV": 0.19, "log_moment_slope_with_log_volume": 0.55, "hydrostatic_bulk_modulus_GPa": 248}, "structure": {"cell": {"a": 6.364, "b": 6.409, "c": 2.981}, "sites": [["Ti", "2a", 0, 0, 0], ["V", "2c", 0.5, 0, 0.5], ["O", "4h", 0.2007, 0, 0.5], ["O", "4i", 0, 0.3048, 0]], "relaxed_in": "r²SCAN+U (U = 1.4 eV on Ti and 1 eV on V)", "starting_structure": "a calculated one from the Alexandria database"}, "ground_state": {"method": "r²SCAN+U", "program": "dft", "energy_above_hull_meV_per_atom": 25, "band_gap_eV": 0.82, "magnetic_order": "antiferromagnetic"}, "notes_on_the_results": {"notes": ["With 2% less and more volume (steps of 0.02 in ln V), and the shape and atoms relaxed, in the same magnetic order, the pressure changes by +5.20 and −4.73 GPa, which is a bulk modulus of 248 GPa. Each 1% of volume changes a by 0.39%, b by 0.40% and c by 0.22%.", "The r²SCAN+U gap changes by −8 meV when squeezed and by +5 meV when stretched, so dE/d ln V is 0.32 eV and dE/dP is −1.3 meV per GPa.", "The least direct gap changes by −5 meV when squeezed and by +3 meV when stretched, so its dE/d ln V is 0.19 eV and its dE/dP is −0.8 meV per GPa.", "The integral of the spin density's size, which is 0.20 μB per atom, changes by −1.03% when squeezed and by +1.15% when stretched, so d ln m/d ln V is 0.55.", "A slope of under 1 eV in the volume is within the method's error, so even its sign is unsure.", "The remaining notes are on the crystal's structure and ground state.", "Another structure of this formula, one from Alexandria in space group C2/m, lies 20 meV per atom below the crystal."]}, "run_times": {"this_property": ["r²SCAN+U relaxation in a fixed cell, 6 runs (24 atoms, 144 k-points, spin-polarised): from 20 s (2 steps) to 36 s (4 steps) on 16 vCPUs (AMD EPYC), summing to 2.9 min.", "r²SCAN+U single point with band energies, 3 runs (24 atoms, 144 k-points, bands at 35 k-points, spin-polarised): 19 to 21 s each on 16 vCPUs (AMD EPYC), summing to 59 s.", "Together these used 62 vCPU-minutes."]}}